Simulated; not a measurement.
{"formula": "Bi2CoAlO6", "space_group": "R3", "property": "Bader charges", "method": {"name": "r²SCAN+U (U = 2.3 eV on Co), with Bader's analysis of the density", "program": "our DFT code", "known_error": "In our tests on over 100 crystals, our DFT code's and VASP's mean charges of an element differed by 0.01 e in the median, and by about 0.3 e at most, in perchlorates, where our DFT code's match a calculation with all the electrons."}, "notes": ["A Bader charge is not an oxidation state: in a salt it's usually smaller, and in an alloy it also counts how the atoms share the space.", "Our own script averages the atoms' charges, and gives any maximum of the density on a bond between two like atoms of a non-metal or metalloid to those atoms.", "The values leave out spin–orbit coupling.", "The remaining notes are on the crystal's structure and ground state.", "In a compound of low-spin Fe, Co or Ni without moments, the gap in r²SCAN+U can be too wide as well as too narrow."], "values": {"mean_charges_e": {"Bi": 1.97, "Co": 1.54, "Al": 2.59, "O": -1.35}, "mean_basin_volumes_Å3": {"Bi": 16.3, "Al": 3.2, "Co": 7.2, "O": 11.3}}, "structure": {"cell": {"a": 5.378, "c": 13.248}, "sites": [["Bi", "3a", 0, 0, 0], ["Bi", "3a", 0, 0, 0.4981], ["Al", "3a", 0, 0, 0.2277], ["Co", "3a", 0, 0, 0.723], ["O", "9b", 0.1233, 0.3438, 0.2986], ["O", "9b", 0.1236, 0.7761, 0.7988]], "relaxed_in": "r²SCAN+U (U = 2.3 eV on Co)", "starting_structure": "a guess, made by putting other elements into a known structure and scaling its cell"}, "ground_state": {"method": "r²SCAN+U", "program": "our DFT code", "energy_above_hull_meV_per_atom": 89, "magnetic_order": "none"}, "run_times": {"this_property": ["Our DFT code, r²SCAN+U single point with Bader charges (10 atoms, 7×7×7 k-mesh): 32 s on 4 vCPUs (AMD EPYC)."]}}